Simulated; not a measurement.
{"formula": "GaSe2", "space_group": "P1", "property": "electric field gradients and quadrupole couplings", "method": {"name": "r²SCAN+rVV10", "program": "dft", "known_error": "In our tests on 74 crystals, 83 quadrupole couplings of various elements lay typically 10% from the measured ones, and within 25% four times in five, though small ones can be far off."}, "notes": ["The gradients are for atoms at rest. Vzz is the tensor's principal value of largest size. A coupling is the size of eQVzz/h, for the isotope's tabulated quadrupole moment Q (Stone, IAEA, INDC(NDS)-0833, 2021). A site's number counts its element's sites in the structure's order.", "The remaining notes are on the crystal's structure and ground state.", "The gap in r²SCAN+rVV10 is typically 20 to 30% too narrow, by our tests."], "caution": "Some of these results are doubtful; see the notes after them.", "structure": {"cell": {"a": 3.733, "b": 5.963, "c": 7.395, "alpha": 74.61, "beta": 85.12, "gamma": 73.46}, "sites": [["Ga", "1a", 0, 0, 0], ["Ga", "1a", 0.4042, 0.018, 0.3603], ["Se", "1a", 0.03, 0.7507, 0.335], ["Se", "1a", 0.2912, 0.2963, 0.054], ["Se", "1a", 0.3507, 0.1966, 0.6148], ["Se", "1a", 0.6562, 0.8239, 0.8303]], "relaxed_in": "r²SCAN+rVV10", "starting_structure": "a calculated one from the Alexandria database"}, "values": {"sites": {"Ga1": {"Vzz_1e21_V_per_m2": -8.77, "asymmetry": 0.24, "Vzz_axis": "towards a neighbouring Se", "isotope": "69Ga", "quadrupole_coupling_size_MHz": 36.3, "highest_NQR_line_MHz": 18.3}, "Ga2": {"Vzz_1e21_V_per_m2": -4.07, "asymmetry": 0.38, "Vzz_axis": "towards a neighbouring Se", "isotope": "69Ga", "quadrupole_coupling_size_MHz": 16.8, "highest_NQR_line_MHz": 8.62}, "Se1": {"Vzz_1e21_V_per_m2": -6.38, "asymmetry": 0.59}, "Se2": {"Vzz_1e21_V_per_m2": -16.4, "asymmetry": 0.67}, "Se3": {"Vzz_1e21_V_per_m2": -51.9, "asymmetry": 0.99}, "Se4": {"Vzz_1e21_V_per_m2": 40.5, "asymmetry": 0.72}}}, "ground_state": {"method": "r²SCAN+rVV10", "program": "dft", "energy_above_hull_meV_per_atom": 118, "magnetic_order": "none"}, "notes_on_the_results": {"notes": ["By Löwdin's projections, Ga1's p orbital along the axis of Vzz holds 0.61 electrons, and the two across it 0.53 each on average; Ga2's p orbital along the axis of Vzz holds 0.60 electrons, and the two across it 0.56 each on average. These counts move charge from anions to cations, so they compare only between sites with like neighbours, and to about 0.03 electron. In our tests an imbalance of under 0.2 electron followed the gradient poorly.", "Where the asymmetry is near 1, Vzz's sign and axis say little."]}, "run_times": {"this_property": ["r²SCAN+rVV10 single point with electric field gradients (6 atoms, 300 k-points): 16 s on 16 vCPUs (AMD EPYC).", "r²SCAN+rVV10 single point (6 atoms, 300 k-points): 16 s on 16 vCPUs (AMD EPYC).", "Together these used 8.5 vCPU-minutes."]}}